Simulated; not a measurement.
{"material": "amorphous SiO₂/largely crystalline HfO₂ with an oxide layer of 50% Ho and 50% Lu", "family": "dipole layers between amorphous silica and largely crystalline hafnia", "design": {"dopant": "Lu", "codopant": "Ho", "share": 50}, "added_cations_1e14_per_cm2": {"Ho": 3.63, "Lu": 3.63}, "method": "Learned potentials made this structure. NEP89 quenched the two films, and PET-MAD relaxed them, and then, with every mass set to 25 u, melted the middle of the stack at 5000 K, held it at 3200 K for 4.5 ps, cooled it to 1400 K in 9 ps and then to 100 K, and relaxed it. r²SCAN in our DFT code at 500 eV (PAW, Γ point, dipole correction) then relaxed it for up to 12 steps, towards 0.12 eV/Å. Atoms tagged 0 stayed where the potentials put them, and those tagged 2 moved as one body. The undoped stacks' and crystalline oxides' values were calculated beforehand in our DFT code, with the same PAW files. A threshold shift is the vacuum step of a blank, which is the same stack with a layer of HfO₂, less this stack's. The learned potential is poor for open 4f shells, so it melted Y in place of Ho, and only the DFT relaxation tells the two apart. There Ho is trivalent, with its 4f electrons held in the core, so their levels are left out of the gap.", "check_against_measurements": "This method missed its check: for six elements, differences between mean shifts were 0.32 V off, where 0.25 was allowed and predicting no change gives 0.44. That supports a large change's direction, and not its size. The other quantities are unchecked. No measured shift was compared for Ho. No measured shift was compared for Lu.", "limits": "There is no silicon channel, gate metal or fixed charge, and the layer was put at the interface by hand. The potentials have no explicit long-range electrostatics. PET-MAD's energies favour large dipoles more than r²SCAN's do, so it probably exaggerates differences between layers. The slab's free faces can set its gap. The melt's height is fixed by an assumed volume for each oxide, which the added thickness mostly repeats.", "note": "This is one small glass. Its step scatters from glass to glass by 0.6 to 1.2 V, depending on the layer, so only the mean of many is a prediction. A state's shares are as our DFT code divides it among the atoms, and another division would give other shares.", "caution": "Some of these results are doubtful; see the notes after them.", "zero_of_the_shifts": "The blank only adds HfO₂ to HfO₂, which should shift nothing, yet its vacuum step lies 0.26 ± 0.05 V from that of the stack with no layer, for an unknown cause. So the zero of these shifts is unsure by about that much, and those from the blank were mostly more negative than the measured ones. This layer's mean shift is negative from the blank and positive from the stack with no layer, so the calculation doesn't show which way it moves a threshold.", "threshold_shift_of_all_cells_V": {"mean": -0.219, "standard_error": 0.072, "cells": 128, "mean_from_the_stack_with_no_layer": 0.046}, "r2SCAN": {"vacuum_step_hafnia_less_silica_eV": -1.591, "slab_gap_eV": 4.381, "highest_filled_state_shares": {"Si": 0.0, "O": 0.95, "Hf": 0.04, "Ho": 0.0, "Lu": 0.01}, "lowest_empty_state_shares": {"Si": 0.0, "O": 0.39, "Hf": 0.6, "Ho": 0.0, "Lu": 0.0}, "threshold_shift_V": -0.103, "largest_force_left_eV_per_angstrom": 0.084, "dopants": {"Ho": {"effective_coordination_number": 4.61, "oxygen_bond_angstrom": 2.23, "share_of_its_oxygens_on_Si": 0.6, "share_of_its_oxygens_on_Hf": 0.33}, "Lu": {"effective_coordination_number": 5.37, "oxygen_bond_angstrom": 2.194, "share_of_its_oxygens_on_Si": 0.45, "share_of_its_oxygens_on_Hf": 0.64}}, "Si_O_Si_bridges": 39, "oxygens_on_one_Si": 17, "O_O_bonds": 0}, "structure_from_the_learned_potentials": {"cell_angstrom": [10.5, 10.5, 29.0], "elements": "Si O O O O O Si O O O O O Si Si O Si O O O Si O O O Si O Si Si Si O O Si Si O Si Si Si O O O Si Si O Si O O Si O O O O O Si O Si O O O O Si O Si O Si O O O O O O O O O O O O O O O Hf Hf O O O O O Hf Hf Hf Hf O O O O O O O Hf O Hf Hf O Hf O Hf Hf O O O O O Hf O O O O O O Hf O O O Hf O O Hf Hf O Hf O O Hf O Hf Hf O Hf O O O O O O Hf Hf Ho Ho O O O Lu O Lu O Ho O Lu O O O O O Lu O Ho", "tags": "11011111001111111000010010000111011000100000100000101010101000101110011111122212122121211121221121222221222111211212211212111112221221221112221111111111111111111111", "positions_angstrom": [[0.126, 9.938, 13.816], [2.422, 5.858, 10.587], [5.498, 1.942, 7.686], [4.845, 0.398, 14.436], [9.51, 9.716, 12.668], [3.542, 8.021, 9.692], [2.53, 6.834, 9.321], [1.291, 1.606, 16.266], [8.62, 5.064, 6.586], [3.021, 6.167, 7.892], [5.386, 7.333, 11.452], [6.625, 5.975, 13.342], [4.906, 8.488, 10.432], [5.155, 6.544, 12.867], [4.632, 8.282, 17.62], [4.505, 1.954, 13.95], [6.077, 8.587, 9.297], [2.45, 4.68, 5.683], [6.457, 4.384, 7.915], [3.416, 8.642, 6.147], [3.221, 0.674, 7.326], [8.351, 5.905, 9.054], [1.993, 8.897, 6.943], [6.089, 3.212, 6.864], [9.421, 5.485, 13.876], [8.752, 9.887, 7.208], [2.376, 6.126, 6.378], [6.188, 8.374, 7.698], [5.011, 3.895, 5.86], [3.981, 1.571, 9.802], [2.614, 5.053, 11.992], [4.959, 0.997, 10.999], [9.232, 0.253, 5.909], [9.196, 5.956, 10.377], [0.453, 5.154, 14.268], [0.744, 7.982, 7.47], [3.233, 3.182, 7.679], [9.786, 8.64, 7.381], [1.037, 7.478, 9.009], [7.53, 5.58, 7.702], [8.826, 3.444, 6.488], [0.48, 1.343, 7.526], [0.002, 1.269, 5.967], [3.533, 9.895, 5.117], [2.173, 3.555, 11.851], [3.462, 3.5, 6.08], [7.404, 2.807, 6.016], [4.726, 8.61, 7.08], [8.807, 0.345, 8.528], [3.287, 2.171, 5.173], [6.757, 9.24, 13.051], [3.953, 1.818, 8.228], [0.704, 1.024, 13.705], [2.821, 0.724, 5.72], [4.457, 7.486, 13.957], [9.991, 2.781, 5.56], [6.529, 1.113, 10.798], [9.069, 2.975, 8.03], [6.26, 10.117, 14.297], [6.768, 6.92, 7.28], [9.789, 1.638, 8.587], [0.836, 6.633, 6.54], [1.431, 2.084, 14.767], [7.237, 9.408, 7.034], [4.564, 1.848, 12.34], [10.162, 1.724, 10.138], [10.106, 4.78, 10.77], [3.229, 7.18, 5.466], [1.272, 0.677, 5.206], [8.87, 7.176, 11.278], [4.121, 5.297, 12.551], [4.582, 9.906, 11.13], [9.709, 9.806, 15.229], [8.796, 5.859, 20.076], [8.906, 1.879, 20.112], [10.06, 5.467, 23.834], [2.003, 5.473, 23.873], [7.571, 3.725, 22.065], [8.193, 0.491, 16.151], [0.855, 0.217, 23.454], [6.921, 0.388, 17.813], [10.098, 3.717, 21.876], [2.004, 8.966, 23.873], [1.251, 8.822, 13.858], [4.805, 5.479, 23.815], [10.107, 0.139, 19.708], [3.436, 8.972, 22.339], [0.101, 3.678, 19.714], [1.801, 5.775, 17.498], [3.688, 0.284, 18.183], [4.806, 1.978, 23.817], [0.853, 9.075, 18.976], [10.097, 7.219, 21.877], [4.846, 7.224, 21.856], [1.414, 3.958, 18.102], [3.655, 2.006, 20.215], [8.688, 5.475, 22.361], [3.604, 9.039, 20.199], [8.688, 1.975, 22.361], [0.856, 7.22, 23.456], [7.573, 7.227, 22.066], [6.096, 0.227, 23.448], [4.805, 8.976, 23.813], [2.793, 8.967, 18.159], [0.857, 3.718, 23.456], [2.317, 0.219, 22.055], [4.845, 3.722, 21.86], [7.376, 0.864, 14.243], [1.84, 8.32, 16.546], [4.152, 5.385, 20.214], [6.098, 3.726, 23.448], [9.141, 3.889, 18.38], [6.322, 6.674, 18.609], [7.245, 5.476, 23.878], [0.92, 1.763, 19.543], [2.32, 3.722, 22.058], [10.06, 8.975, 23.833], [6.56, 8.746, 17.744], [6.192, 1.918, 19.845], [2.007, 1.968, 23.873], [6.108, 9.094, 19.688], [6.098, 7.226, 23.445], [0.859, 5.957, 15.595], [4.115, 3.371, 17.88], [4.704, 7.252, 19.686], [8.038, 5.72, 18.01], [3.368, 5.757, 16.238], [3.437, 1.971, 22.341], [7.248, 1.978, 23.883], [7.569, 0.228, 22.067], [4.916, 3.572, 19.721], [7.245, 8.978, 23.879], [3.436, 5.474, 22.341], [4.987, 0.283, 19.772], [2.317, 7.222, 22.054], [8.687, 8.977, 22.359], [9.136, 8.924, 20.261], [0.954, 5.447, 20.161], [10.359, 6.586, 17.914], [4.844, 0.225, 21.86], [10.065, 1.968, 23.829], [10.096, 0.215, 21.874], [10.392, 7.098, 19.895], [7.7, 2.379, 18.505], [8.235, 7.558, 13.219], [7.722, 3.867, 14.331], [8.051, 2.41, 16.411], [8.251, 7.76, 17.298], [3.006, 2.311, 14.45], [2.416, 2.047, 18.012], [9.48, 0.101, 17.774], [10.243, 8.622, 17.003], [5.478, 3.113, 14.623], [5.144, 4.562, 16.394], [8.672, 2.681, 12.754], [8.061, 0.747, 12.123], [7.3, 5.157, 16.199], [6.722, 9.415, 15.707], [0.634, 3.509, 14.36], [2.776, 7.003, 18.804], [1.608, 5.747, 13.194], [2.533, 7.365, 14.71], [6.574, 4.082, 18.537], [0.136, 2.937, 11.775]]}, "structure_after_r2SCAN": {"cell_angstrom": [10.5, 10.5, 29.0], "elements": "Si O O O O O Si O O O O O Si Si O Si O O O Si O O O Si O Si Si Si O O Si Si O Si Si Si O O O Si Si O Si O O Si O O O O O Si O Si O O O O Si O Si O Si O O O O O O O O O O O O O O O Hf Hf O O O O O Hf Hf Hf Hf O O O O O O O Hf O Hf Hf O Hf O Hf Hf O O O O O Hf O O O O O O Hf O O O Hf O O Hf Hf O Hf O O Hf O Hf Hf O Hf O O O O O O Hf Hf Ho Ho O O O Lu O Lu O Ho O Lu O O O O O Lu O Ho", "tags": "11011111001111111000010010000111011000100000100000101010101000101110011111122212122121211121221121222221222111211212211212111112221221221112221111111111111111111111", "positions_angstrom": [[0.327, 10.09, 13.552], [2.642, 5.921, 10.547], [5.498, 1.942, 7.686], [5.105, 0.542, 14.25], [9.681, 9.862, 12.434], [3.529, 8.162, 9.629], [2.589, 6.899, 9.3], [1.483, 1.712, 16.057], [8.62, 5.064, 6.586], [3.021, 6.167, 7.892], [5.38, 7.356, 11.327], [6.924, 6.023, 13.032], [4.912, 8.567, 10.393], [5.387, 6.507, 12.709], [4.873, 8.601, 17.387], [4.746, 2.106, 13.813], [6.094, 8.66, 9.275], [2.45, 4.68, 5.683], [6.457, 4.384, 7.915], [3.416, 8.642, 6.147], [3.221, 0.674, 7.326], [8.375, 5.906, 9.039], [1.993, 8.897, 6.943], [6.089, 3.212, 6.864], [9.693, 5.624, 13.662], [8.752, 9.887, 7.208], [2.376, 6.126, 6.378], [6.188, 8.374, 7.698], [5.011, 3.895, 5.86], [4.001, 1.556, 9.787], [2.879, 5.055, 11.898], [5.068, 1.047, 10.934], [9.232, 0.253, 5.909], [9.441, 6.075, 10.184], [0.702, 5.269, 14.125], [0.744, 7.982, 7.47], [3.233, 3.182, 7.679], [9.786, 8.64, 7.381], [1.044, 7.459, 9.009], [7.53, 5.58, 7.702], [8.826, 3.444, 6.488], [0.48, 1.343, 7.526], [0.002, 1.269, 5.967], [3.533, 9.895, 5.117], [2.37, 3.583, 11.718], [3.462, 3.5, 6.08], [7.404, 2.807, 6.016], [4.726, 8.61, 7.08], [8.807, 0.345, 8.528], [3.287, 2.171, 5.173], [6.9, 9.174, 12.902], [3.953, 1.818, 8.228], [0.961, 1.159, 13.443], [2.821, 0.724, 5.72], [4.724, 7.334, 13.905], [9.991, 2.781, 5.56], [6.625, 1.141, 10.633], [9.069, 2.975, 8.03], [6.509, 10.232, 14.032], [6.768, 6.92, 7.28], [9.789, 1.638, 8.587], [0.836, 6.633, 6.54], [1.657, 2.193, 14.558], [7.237, 9.408, 7.034], [4.76, 2.007, 12.208], [10.087, 1.743, 10.169], [10.389, 4.9, 10.502], [3.229, 7.18, 5.466], [1.272, 0.677, 5.206], [9.173, 7.309, 11.082], [4.411, 5.21, 12.405], [4.66, 9.968, 11.152], [9.929, 10.077, 14.971], [9.05, 6.129, 19.815], [9.1, 2.247, 19.81], [10.291, 5.813, 23.545], [2.234, 5.819, 23.584], [7.802, 4.071, 21.776], [8.387, 0.786, 15.832], [1.086, 0.564, 23.165], [7.101, 0.743, 17.502], [10.329, 4.063, 21.588], [2.236, 9.313, 23.584], [1.402, 8.919, 13.616], [5.036, 5.825, 23.526], [10.306, 0.49, 19.414], [3.667, 9.318, 22.05], [0.245, 3.997, 19.404], [1.992, 6.048, 17.387], [3.929, 0.614, 17.89], [5.038, 2.324, 23.528], [1.074, 9.472, 18.683], [10.328, 7.565, 21.588], [5.077, 7.57, 21.568], [1.543, 4.19, 17.801], [3.868, 2.344, 19.927], [8.919, 5.821, 22.072], [3.84, 9.41, 19.919], [8.919, 2.321, 22.072], [1.087, 7.566, 23.167], [7.804, 7.573, 21.777], [6.327, 0.573, 23.16], [5.036, 9.322, 23.524], [3.021, 9.302, 17.876], [1.088, 4.065, 23.167], [2.548, 0.565, 21.766], [5.076, 4.068, 21.572], [7.619, 0.957, 13.871], [2.066, 8.598, 16.289], [4.37, 5.72, 19.919], [6.329, 4.072, 23.159], [9.307, 4.209, 18.038], [6.558, 7.003, 18.375], [7.476, 5.823, 23.589], [1.109, 2.09, 19.308], [2.551, 4.068, 21.77], [10.292, 9.321, 23.544], [6.806, 9.058, 17.51], [6.41, 2.267, 19.551], [2.238, 2.314, 23.584], [6.347, 9.447, 19.437], [6.329, 7.573, 23.157], [1.098, 6.096, 15.433], [4.29, 3.676, 17.604], [4.919, 7.593, 19.408], [8.218, 6.033, 17.689], [3.572, 6.029, 16.151], [3.668, 2.318, 22.052], [7.479, 2.324, 23.594], [7.801, 0.574, 21.778], [5.122, 3.905, 19.421], [7.476, 9.324, 23.59], [3.667, 5.82, 22.052], [5.216, 0.62, 19.484], [2.548, 7.568, 21.765], [8.919, 9.324, 22.071], [9.356, 9.252, 19.976], [1.197, 5.777, 19.746], [10.592, 6.939, 17.636], [5.075, 0.571, 21.571], [10.296, 2.315, 23.541], [10.327, 0.561, 21.585], [10.581, 7.434, 19.604], [7.883, 2.686, 18.176], [8.492, 7.695, 12.992], [7.922, 4.114, 14.093], [8.242, 2.711, 16.035], [8.497, 8.067, 17.072], [3.243, 2.447, 14.328], [2.614, 2.338, 17.78], [9.631, 0.438, 17.5], [10.483, 8.979, 16.751], [5.704, 3.285, 14.459], [5.334, 4.834, 16.119], [8.855, 2.904, 12.54], [8.368, 0.989, 11.725], [7.478, 5.504, 15.901], [6.98, 9.66, 15.495], [0.844, 3.618, 14.173], [2.976, 7.392, 18.599], [1.91, 5.802, 13.082], [2.74, 7.491, 14.549], [6.74, 4.394, 18.173], [0.307, 3.134, 11.637]]}, "notes_on_the_results": {"known_limit": "Where our DFT code holds a lanthanide's 4f shell in the core, it uses pslibrary's PAW files with an added f projector. That projector was set by agreement with VASP, so a repeat in VASP isn't wholly independent. "}, "run_times": ["melt and quench of 2 cells with the learned potential PET-MAD, 64 runs (164 atoms): 3,390 to 8,119 s each on 4 vCPUs (AMD EPYC).", "r²SCAN relaxation in our DFT code, 128 runs (164 atoms): 139 to 1,400 s each on 16 vCPUs (AMD EPYC, Intel Xeon).", "HSE06 single point in our DFT code, 4 runs (164 atoms): 642 to 1,086 s each on 16 vCPUs (AMD EPYC, Intel Xeon)."]}